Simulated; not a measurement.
{"formula": "Y5Co3", "space_group": "I4/mcm", "property": "orbital make-up of the electronic states", "method": {"name": "r²SCAN, with Löwdin's projections of the states", "program": "our DFT code", "known_error": "In our tests on 61 crystals, our DFT code and VASP agreed within 0.05 eV on a centre and 1 point on a share nine times in ten, but another choice of orbitals often changes a share by 10 to 60% of itself, and typically moves a centre by 0.1 eV, or by 0.3 for an early metal's d and 0.7 for a metal's p."}, "notes": ["Our DFT code projects the states on free atoms' orbitals, made orthogonal by Löwdin's method, and our own script averages over energy, so counts and shares are approximate.", "A shell's centre is the mean energy of the middle 80% of its filled states, over all its element's atoms, and its marks are the means around their 10% and 90% points. Its count includes its share of the bonds, so a formally empty shell has one too.", "Energies are from the Fermi level, and states are counted down to −12 eV, or −17 for Y 4d. A shell may have gaps between its marks, so its centre is a mean and needn't be a level. Weight in a distant band can pull a mark far out, and the centre too.", "Densities of states are of both spins, and are converged to about 5%, except beside narrow peaks and in dips. Those at the Fermi level are averaged over about 0.1 eV, so beside a steep edge they take in its tail.", "The rest of the states lies in shells that aren't named, such as most elements' outer s, or in no orbital, as between the atoms. Most metals' empty p shells aren't projected on, so their neighbours' counts and shares take in part of that weight.", "The d shell of Y is wide enough to take in part of the neighbours' states, so its weight in the filled states and at the Fermi level can be too high.", "The remaining notes are on the crystal's structure and ground state.", "r²SCAN puts the magnetic metals Cr, Fe and Co too low in energy beside many of their compounds, so one that has been made can seem unstable, most of all where that element is among its competing phases.", "r²SCAN can give a metal moments that are too large, or that the real one lacks, and can choose the wrong order."], "structure": {"cell": {"a": 7.139, "c": 14.472}, "sites": [["Y", "4c", 0, 0, 0], ["Y", "16l", 0.1764, 0.6764, 0.1458], ["Co", "4a", 0, 0, 0.25], ["Co", "8h", 0.3924, 0.8924, 0]], "relaxed_in": "r²SCAN", "starting_structure": "a calculated one from the Alexandria database"}, "values": {"filled_shells": {"Y 4d": {"electrons_per_atom": 2.1, "centre_eV": -1.58, "lower_mark_eV": -3.1, "upper_mark_eV": -0.4}, "Co 3d": {"electrons_per_atom": 7.9, "centre_eV": -1.82, "lower_mark_eV": -3.0, "upper_mark_eV": -0.7}}, "states_at_the_fermi_level_per_eV_per_atom": 0.63, "mean_states_per_eV_per_atom_in_ranges_from_the_fermi_level": {"−1.5 to 0 eV": 1.23, "−0.3 to 0 eV": 0.68, "0 to 0.3 eV": 0.78, "0 to 1.5 eV": 1.18}, "shares_at_the_fermi_level_percent": {"Y 4d": 52, "Co 3d": 30, "the rest": 18}, "states_at_the_fermi_level_per_eV_per_atom_of_its_element": {"Y 4d": 0.53, "Co 3d": 0.5}}, "ground_state": {"method": "r²SCAN", "program": "our DFT code", "energy_above_hull_meV_per_atom": 72, "magnetic_order": "ferrimagnetic"}, "notes_on_the_results": {"notes": ["Within 1.5 eV of the Fermi level the density of states, per eV and atom and averaged over about 0.1 eV, is highest (1.72) at −0.80 eV. It stays above half of that from −2.78 to −0.33 eV, which reaches beyond those 1.5 eV. Within 1.5 eV of the Fermi level it is lowest (0.63) at +0.05 eV."]}, "run_times": {"this_property": ["Our DFT code, r²SCAN single point with density of states (16 atoms, 6×6×6 k-mesh, 10×10×10 k-mesh for the density of states, spin-polarised): 2.1 min on 16 vCPUs (AMD EPYC)."]}}